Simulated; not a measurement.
{"formula": "Mn2Au4Zn3", "space_group": "C2/m", "property": "electric field gradients and quadrupole couplings", "method": {"name": "r²SCAN", "program": "dft", "known_error": "These runs use the DFT code's usual PAW data, as the ground state did."}, "notes": ["The gradients are for atoms at rest. Vzz is the tensor's principal value of largest size. A coupling is the size of eQVzz/h, for the isotope's tabulated quadrupole moment Q (Stone, IAEA, INDC(NDS)-0833, 2021). A site's number counts its element's sites in the structure's order.", "Spin–orbit coupling is left out, which can move the gradients at and beside Au. In our tests it moved some heavy elements' by next to nothing, and Bi's in Bi₂Se₃ by over half.", "The gradients are those of the magnetic state, whose order, uneven filling of the orbitals or slight distortion can give a site a gradient or an asymmetry that the structure's symmetry forbids. Where it makes a site's atoms differ, the largest is given. An NQR line leaves out the hyperfine field of that order, which would split it.", "The remaining notes are on the crystal's structure and ground state.", "r²SCAN can give a metal moments that are too large, or that the real one lacks, and can choose the wrong order."], "caution": "Some of these results are doubtful; see the notes after them.", "values": {"sites": {"Mn": {"Vzz_1e21_V_per_m2": 1.63, "asymmetry": 0.03, "isotope": "55Mn", "quadrupole_coupling_size_MHz": 13.0, "highest_NQR_line_MHz": 3.89}, "Au1": {"Vzz_1e21_V_per_m2": 4.25, "asymmetry": 0.6, "Vzz_axis": "along b", "isotope": "197Au", "quadrupole_coupling_size_MHz": 56.3, "highest_NQR_line_MHz": 29.8}, "Au2": {"Vzz_1e21_V_per_m2": 2.95, "asymmetry": 0.26, "Vzz_axis": "at 49° to its shortest bond (to Zn)", "isotope": "197Au", "quadrupole_coupling_size_MHz": 39.0, "highest_NQR_line_MHz": 19.7}, "Zn1": {"Vzz_1e21_V_per_m2": -1.78, "asymmetry": 0.84, "isotope": "67Zn", "quadrupole_coupling_size_MHz": 5.25, "highest_NQR_line_MHz": 1.43}, "Zn2": {"Vzz_1e21_V_per_m2": -2.29, "asymmetry": 0.06, "isotope": "67Zn", "quadrupole_coupling_size_MHz": 6.77, "highest_NQR_line_MHz": 2.03}}}, "structure": {"cell": {"a": 8.537, "b": 4.094, "c": 8.427, "beta": 103.94}, "sites": [["Mn", "4i", 0.3158, 0, 0.7778], ["Au", "4i", 0.0289, 0, 0.3389], ["Au", "4i", 0.3476, 0, 0.1114], ["Zn", "2a", 0, 0, 0], ["Zn", "4i", 0.3441, 0, 0.44]], "relaxed_in": "r²SCAN", "starting_structure": "a calculated one from the Alexandria database"}, "ground_state": {"method": "r²SCAN", "program": "dft", "energy_above_hull_meV_per_atom": 36, "magnetic_order": "antiferromagnetic", "kind_of_order_is_decided_in_this_method": false}, "notes_on_the_results": {"notes": ["By Löwdin's projections in the DFT code, Au1's d orbitals hold 9.74 electrons, and dxy + dx²−y² − (dxz + dyz)/2 − dz² is +0.01, with z along the axis of Vzz; Au2's d orbitals hold 9.74 electrons, and dxy + dx²−y² − (dxz + dyz)/2 − dz² is 0.00, with z along the axis of Vzz. These counts move charge from anions to cations, so they compare only between sites with like neighbours, and to about 0.03 electron. A positive imbalance makes Vzz more positive, but uneven p orbitals, which aren't counted, often outweigh it.", "The gradient at Au1 and Au2 is less sure than the known error says. Those of linear gold(I) were 11 to 38% too small, and those of square-planar gold(III) up to 1.9 mm/s off, most of all where the measured one is near zero.", "At Mn, Zn1 and Zn2, a coarser mesh of k-points may change the gradient by up to a quarter, or by 0.04 × 10²¹ V/m² where it is small.", "Where the asymmetry is near 1, Vzz's sign and axis say little.", "The remaining notes are on the crystal's structure and ground state.", "The crystal's relaxation began in space group P-1 with 9 atoms in the primitive cell, and ended within 0.03 Å of the higher symmetry of space group C2/m.", "The magnetic order is undecided, since the lowest states are too close to rank with confidence."]}, "run_times": {"this_property": ["r²SCAN single point with electric field gradients (18 atoms, 728 k-points, spin-polarised): 91 s on 60 vCPUs (Intel Xeon).", "r²SCAN single point with electric field gradients on a coarser k-mesh as a check (18 atoms, 396 k-points, spin-polarised): 2.0 min on 16 vCPUs (Intel Xeon).", "r²SCAN single point (18 atoms, 396 k-points, spin-polarised): 3.0 min on 16 vCPUs (AMD EPYC).", "Together these used 2.8 vCPU-hours."]}}